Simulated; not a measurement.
{"series": "Ions by the loss of PF3 from Pd(PF3)ₙ, in the gas", "what_changes": "the number of PF3 ligands, n", "about": "These values are gathered from the members' own records, and the series may have further members that aren't given here. A pair of members is compared in the methods that have both. The methods disagree on it if two put it in opposite orders, each by more than any stated margin, and it's otherwise too close to tell if one is within that margin. Signs are counted likewise. A percentage is null where the mean size is within the margin. Agreement between methods doesn't show that they're right.", "quantities": [{"quantity": "the threshold at 0 K of dissociative attachment, with the electron on what is lost, in eV", "methods_and_checks": ["A threshold is the least energy that an electron has to bring for the parts at rest, with no barrier or resonance calculated, and a negative one means that the step gives out energy. Single points in PySCF, in a triple-zeta basis with diffuse functions (quadruple zeta for CCSD(T)), on ωB97X-D3(BJ) structures, with a shared spin–orbit shift and, unless the value is vertical, zero-point energy. A member may never have been made. Each ion has the lowest form that any start reached. Other isomers weren't searched for, and may lie lower. Thresholds of attachment aren't checked against measurements."], "members": [{"member": "e⁻ + Pd(PF3) → Pd + PF3⁻", "note": "ωB97M-V is 0.45 eV from CCSD(T) for this value, so the main value is unsure.", "ωB97M-V": 2.06, "PBE0-D3(BJ)": 2.25, "r²SCAN-D4": 2.61, "B2GP-PLYP-D3(BJ)": 2.45, "CCSD(T)": 2.51}, {"member": "e⁻ + Pd(PF3)2 → Pd(PF3) + PF3⁻", "ωB97M-V": 1.53, "PBE0-D3(BJ)": 1.54, "r²SCAN-D4": 1.64, "B2GP-PLYP-D3(BJ)": 1.72}, {"member": "e⁻ + Pd(PF3)3 → Pd(PF3)2 + PF3⁻", "ωB97M-V": 1.32, "PBE0-D3(BJ)": 1.27, "r²SCAN-D4": 1.31, "B2GP-PLYP-D3(BJ)": 1.45}], "agreement": {"margin": 0.05, "all methods": {"on_each_member's_sign": {"agree": 3, "disagree": 0}, "on_each_pair's_order": {"agree": 3, "disagree": 0}}, "PBE0-D3(BJ) against ωB97M-V": {"on_each_member's_sign": {"agree": 3, "disagree": 0}, "on_each_pair's_order": {"agree": 3, "disagree": 0}, "mean_difference": 0.05, "mean_absolute_difference_as_percent_of_the_mean_size": 5.1, "mean_absolute_difference_in_changes_between_members_as_percent_of_their_mean_size": 32.4}, "r²SCAN-D4 against ωB97M-V": {"on_each_member's_sign": {"agree": 3, "disagree": 0}, "on_each_pair's_order": {"agree": 3, "disagree": 0}, "mean_difference": 0.217, "mean_absolute_difference_as_percent_of_the_mean_size": 13.6, "mean_absolute_difference_in_changes_between_members_as_percent_of_their_mean_size": 75.7}, "B2GP-PLYP-D3(BJ) against ωB97M-V": {"on_each_member's_sign": {"agree": 3, "disagree": 0}, "on_each_pair's_order": {"agree": 3, "disagree": 0}, "mean_difference": 0.237, "mean_absolute_difference_as_percent_of_the_mean_size": 14.5, "mean_absolute_difference_in_changes_between_members_as_percent_of_their_mean_size": 35.1}}}, {"quantity": "the threshold at 0 K of dissociative ionisation, in eV", "methods_and_checks": ["A threshold is the least energy that an electron has to bring for the parts at rest, with no barrier or resonance calculated, and a negative one means that the step gives out energy. Single points in PySCF, in a triple-zeta basis with diffuse functions (quadruple zeta for CCSD(T)), on ωB97X-D3(BJ) structures, with a shared spin–orbit shift and, unless the value is vertical, zero-point energy. A member may never have been made. Each ion has the lowest form that any start reached. Other isomers weren't searched for, and may lie lower. The check that follows covers only the members that are marked as within it. On 16 measured thresholds of dissociative ionisation (of halomethanes, three hydrides and three carbonyls), ωB97M-V is off by a mean of 0.25 eV (2.1%), which passes the limit of 3% that was set beforehand, as do its trends."], "members": [{"member": "e⁻ + Pd(PF3) → Pd⁺ + PF3 + 2 e⁻", "ωB97M-V": 9.98, "PBE0-D3(BJ)": 10.32, "r²SCAN-D4": 10.77, "B2GP-PLYP-D3(BJ)": 10.43, "CCSD(T)": 10.29}, {"member": "e⁻ + Pd(PF3)2 → Pd(PF3)⁺ + PF3 + 2 e⁻", "ωB97M-V": 9.56, "PBE0-D3(BJ)": 9.76, "r²SCAN-D4": 10.01, "B2GP-PLYP-D3(BJ)": 10.05}, {"member": "e⁻ + Pd(PF3)3 → Pd(PF3)2⁺ + PF3 + 2 e⁻", "ωB97M-V": 9.3, "PBE0-D3(BJ)": 9.42, "r²SCAN-D4": 9.65, "B2GP-PLYP-D3(BJ)": 9.74}], "agreement": {"margin": 0.05, "all methods": {"on_each_member's_sign": {"agree": 3, "disagree": 0}, "on_each_pair's_order": {"agree": 3, "disagree": 0}}, "PBE0-D3(BJ) against ωB97M-V": {"on_each_member's_sign": {"agree": 3, "disagree": 0}, "on_each_pair's_order": {"agree": 3, "disagree": 0}, "mean_difference": 0.22, "mean_absolute_difference_as_percent_of_the_mean_size": 2.3, "mean_absolute_difference_in_changes_between_members_as_percent_of_their_mean_size": 32.4}, "r²SCAN-D4 against ωB97M-V": {"on_each_member's_sign": {"agree": 3, "disagree": 0}, "on_each_pair's_order": {"agree": 3, "disagree": 0}, "mean_difference": 0.53, "mean_absolute_difference_as_percent_of_the_mean_size": 5.5, "mean_absolute_difference_in_changes_between_members_as_percent_of_their_mean_size": 64.7}, "B2GP-PLYP-D3(BJ) against ωB97M-V": {"on_each_member's_sign": {"agree": 3, "disagree": 0}, "on_each_pair's_order": {"agree": 3, "disagree": 0}, "mean_difference": 0.46, "mean_absolute_difference_as_percent_of_the_mean_size": 4.8, "mean_absolute_difference_in_changes_between_members_as_percent_of_their_mean_size": 7.4}}}, {"quantity": "the threshold at 0 K of dissociative attachment, with the electron on what remains, in eV", "methods_and_checks": ["A threshold is the least energy that an electron has to bring for the parts at rest, with no barrier or resonance calculated, and a negative one means that the step gives out energy. Single points in PySCF, in a triple-zeta basis with diffuse functions (quadruple zeta for CCSD(T)), on ωB97X-D3(BJ) structures, with a shared spin–orbit shift and, unless the value is vertical, zero-point energy. A member may never have been made. Each ion has the lowest form that any start reached. Other isomers weren't searched for, and may lie lower. Thresholds of attachment aren't checked against measurements."], "members": [{"member": "e⁻ + Pd(PF3) → Pd⁻ + PF3", "ωB97M-V": 1.5, "PBE0-D3(BJ)": 1.47, "r²SCAN-D4": 1.67, "B2GP-PLYP-D3(BJ)": 1.66, "CCSD(T)": 1.52}, {"member": "e⁻ + Pd(PF3)2 → Pd(PF3)⁻ + PF3", "ωB97M-V": 0.65, "PBE0-D3(BJ)": 0.62, "r²SCAN-D4": 0.6, "B2GP-PLYP-D3(BJ)": 0.65}, {"member": "e⁻ + Pd(PF3)3 → Pd(PF3)2⁻ + PF3", "ωB97M-V": 0.28, "PBE0-D3(BJ)": 0.23, "r²SCAN-D4": 0.18, "B2GP-PLYP-D3(BJ)": 0.32}], "agreement": {"margin": 0.05, "all methods": {"on_each_member's_sign": {"agree": 3, "disagree": 0}, "on_each_pair's_order": {"agree": 3, "disagree": 0}}, "PBE0-D3(BJ) against ωB97M-V": {"on_each_member's_sign": {"agree": 3, "disagree": 0}, "on_each_pair's_order": {"agree": 3, "disagree": 0}, "mean_difference": -0.0367, "mean_absolute_difference_as_percent_of_the_mean_size": 4.5, "mean_absolute_difference_in_changes_between_members_as_percent_of_their_mean_size": 1.6}, "r²SCAN-D4 against ωB97M-V": {"on_each_member's_sign": {"agree": 3, "disagree": 0}, "on_each_pair's_order": {"agree": 3, "disagree": 0}, "mean_difference": 0.00667, "mean_absolute_difference_as_percent_of_the_mean_size": 13.2, "mean_absolute_difference_in_changes_between_members_as_percent_of_their_mean_size": 22.1}, "B2GP-PLYP-D3(BJ) against ωB97M-V": {"on_each_member's_sign": {"agree": 3, "disagree": 0}, "on_each_pair's_order": {"agree": 3, "disagree": 0}, "mean_difference": 0.0667, "mean_absolute_difference_as_percent_of_the_mean_size": 8.2, "mean_absolute_difference_in_changes_between_members_as_percent_of_their_mean_size": 13.1}}}]}